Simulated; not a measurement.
{"series": "Ions by the loss of H from TiHX, in the gas", "what_changes": "the ligand X", "about": "These values are gathered from the members' own records, and the series may have further members that aren't given here. A pair of members is compared in the methods that have both. The methods disagree on it if two put it in opposite orders, each by more than any stated margin, and it's otherwise too close to tell if one is within that margin. Signs are counted likewise. A percentage is null where the mean size is within the margin. Agreement between methods doesn't show that they're right.", "quantities": [{"quantity": "the threshold at 0 K of dissociative attachment, with the electron on what is lost, in eV", "methods_and_checks": ["A threshold is the least energy that an electron has to bring for the parts at rest, with no barrier or resonance calculated, and a negative one means that the step gives out energy. Single points in PySCF, in a triple-zeta basis with diffuse functions (quadruple zeta for CCSD(T)), on ωB97X-D3(BJ) structures, with a shared spin–orbit shift and, unless the value is vertical, zero-point energy. A member may never have been made. Each ion has the lowest form that any start reached. Other isomers weren't searched for, and may lie lower. Thresholds of attachment aren't checked against measurements."], "members": [{"member": "e⁻ + TiCpH → TiCp + H⁻ (X = Cp)", "note": "The doublet of TiCp lies too close to its quartet to be sure of its spin.", "ωB97M-V": 2.49, "PBE0-D3(BJ)": 2.45, "r²SCAN-D4": 2.4, "B2GP-PLYP-D3(BJ)": 2.6, "CCSD(T)": 2.48}, {"member": "e⁻ + TiH2 → TiH + H⁻ (X = H)", "ωB97M-V": 1.99, "PBE0-D3(BJ)": 1.96, "r²SCAN-D4": 1.91, "B2GP-PLYP-D3(BJ)": 2.14, "CCSD(T)": 2.07}, {"member": "e⁻ + TiHF → TiF + H⁻ (X = F)", "ωB97M-V": 2.09, "PBE0-D3(BJ)": 2.08, "r²SCAN-D4": 2.06, "B2GP-PLYP-D3(BJ)": 2.25, "CCSD(T)": 2.17}, {"member": "e⁻ + TiHCl → TiCl + H⁻ (X = Cl)", "ωB97M-V": 2.08, "PBE0-D3(BJ)": 2.06, "r²SCAN-D4": 2.0, "B2GP-PLYP-D3(BJ)": 2.24, "CCSD(T)": 2.16}], "agreement": {"margin": 0.05, "all methods": {"on_each_member's_sign": {"agree": 4, "disagree": 0}, "on_each_pair's_order": {"agree": 5, "disagree": 0, "too_close_to_tell": 1}}, "PBE0-D3(BJ) against ωB97M-V": {"on_each_member's_sign": {"agree": 4, "disagree": 0}, "on_each_pair's_order": {"agree": 5, "disagree": 0, "too_close_to_tell": 1}, "mean_difference": -0.025, "mean_absolute_difference_as_percent_of_the_mean_size": 1.2, "mean_absolute_difference_in_changes_between_members_as_percent_of_their_mean_size": 6.6}, "r²SCAN-D4 against ωB97M-V": {"on_each_member's_sign": {"agree": 4, "disagree": 0}, "on_each_pair's_order": {"agree": 5, "disagree": 0, "too_close_to_tell": 1}, "mean_difference": -0.07, "mean_absolute_difference_as_percent_of_the_mean_size": 3.2, "mean_absolute_difference_in_changes_between_members_as_percent_of_their_mean_size": 11.9}, "B2GP-PLYP-D3(BJ) against ωB97M-V": {"on_each_member's_sign": {"agree": 4, "disagree": 0}, "on_each_pair's_order": {"agree": 5, "disagree": 0, "too_close_to_tell": 1}, "mean_difference": 0.145, "mean_absolute_difference_as_percent_of_the_mean_size": 6.7, "mean_absolute_difference_in_changes_between_members_as_percent_of_their_mean_size": 10.6}, "CCSD(T) against ωB97M-V": {"on_each_member's_sign": {"agree": 4, "disagree": 0}, "on_each_pair's_order": {"agree": 5, "disagree": 0, "too_close_to_tell": 1}, "mean_difference": 0.0575, "mean_absolute_difference_as_percent_of_the_mean_size": 2.9, "mean_absolute_difference_in_changes_between_members_as_percent_of_their_mean_size": 17.9}}}, {"quantity": "the threshold at 0 K of dissociative ionisation, in eV", "methods_and_checks": ["A threshold is the least energy that an electron has to bring for the parts at rest, with no barrier or resonance calculated, and a negative one means that the step gives out energy. Single points in PySCF, in a triple-zeta basis with diffuse functions (quadruple zeta for CCSD(T)), on ωB97X-D3(BJ) structures, with a shared spin–orbit shift and, unless the value is vertical, zero-point energy. A member may never have been made. Each ion has the lowest form that any start reached. Other isomers weren't searched for, and may lie lower. The check that follows covers only the members that are marked as within it. On 16 measured thresholds of dissociative ionisation (of halomethanes, three hydrides and three carbonyls), ωB97M-V is off by a mean of 0.25 eV (2.1%), which passes the limit of 3% that was set beforehand, as do its trends."], "members": [{"member": "e⁻ + TiCpH → TiCp⁺ + H + 2 e⁻ (X = Cp)", "ωB97M-V": 8.67, "PBE0-D3(BJ)": 8.53, "r²SCAN-D4": 8.61, "B2GP-PLYP-D3(BJ)": 8.63, "CCSD(T)": 8.78}, {"member": "e⁻ + TiH2 → TiH⁺ + H + 2 e⁻ (X = H)", "ωB97M-V": 9.25, "PBE0-D3(BJ)": 9.24, "r²SCAN-D4": 9.44, "B2GP-PLYP-D3(BJ)": 9.18, "CCSD(T)": 9.35}, {"member": "e⁻ + TiHF → TiF⁺ + H + 2 e⁻ (X = F)", "ωB97M-V": 9.68, "PBE0-D3(BJ)": 9.67, "r²SCAN-D4": 9.87, "B2GP-PLYP-D3(BJ)": 9.64, "CCSD(T)": 9.82}, {"member": "e⁻ + TiHCl → TiCl⁺ + H + 2 e⁻ (X = Cl)", "ωB97M-V": 9.76, "PBE0-D3(BJ)": 9.7, "r²SCAN-D4": 9.86, "B2GP-PLYP-D3(BJ)": 9.71, "CCSD(T)": 9.89}], "agreement": {"margin": 0.05, "all methods": {"on_each_member's_sign": {"agree": 4, "disagree": 0}, "on_each_pair's_order": {"agree": 5, "disagree": 0, "too_close_to_tell": 1}}, "PBE0-D3(BJ) against ωB97M-V": {"on_each_member's_sign": {"agree": 4, "disagree": 0}, "on_each_pair's_order": {"agree": 5, "disagree": 0, "too_close_to_tell": 1}, "mean_difference": -0.055, "mean_absolute_difference_as_percent_of_the_mean_size": 0.6, "mean_absolute_difference_in_changes_between_members_as_percent_of_their_mean_size": 11.9}, "r²SCAN-D4 against ωB97M-V": {"on_each_member's_sign": {"agree": 4, "disagree": 0}, "on_each_pair's_order": {"agree": 5, "disagree": 0, "too_close_to_tell": 1}, "mean_difference": 0.105, "mean_absolute_difference_as_percent_of_the_mean_size": 1.4, "mean_absolute_difference_in_changes_between_members_as_percent_of_their_mean_size": 22.7}, "B2GP-PLYP-D3(BJ) against ωB97M-V": {"on_each_member's_sign": {"agree": 4, "disagree": 0}, "on_each_pair's_order": {"agree": 6, "disagree": 0}, "mean_difference": -0.05, "mean_absolute_difference_as_percent_of_the_mean_size": 0.5, "mean_absolute_difference_in_changes_between_members_as_percent_of_their_mean_size": 2.7}, "CCSD(T) against ωB97M-V": {"on_each_member's_sign": {"agree": 4, "disagree": 0}, "on_each_pair's_order": {"agree": 6, "disagree": 0}, "mean_difference": 0.12, "mean_absolute_difference_as_percent_of_the_mean_size": 1.3, "mean_absolute_difference_in_changes_between_members_as_percent_of_their_mean_size": 3.8}}}, {"quantity": "the threshold at 0 K of dissociative attachment, with the electron on what remains, in eV", "methods_and_checks": ["A threshold is the least energy that an electron has to bring for the parts at rest, with no barrier or resonance calculated, and a negative one means that the step gives out energy. Single points in PySCF, in a triple-zeta basis with diffuse functions (quadruple zeta for CCSD(T)), on ωB97X-D3(BJ) structures, with a shared spin–orbit shift and, unless the value is vertical, zero-point energy. A member may never have been made. Each ion has the lowest form that any start reached. Other isomers weren't searched for, and may lie lower. Thresholds of attachment aren't checked against measurements."], "members": [{"member": "e⁻ + TiCpH → TiCp⁻ + H (X = Cp)", "note": "The methods disagree on the spin of TiCp⁻: the quintet is lower in PBE0-D3(BJ) and r²SCAN-D4, by up to 0.15 eV. The relaxed TiCp⁻ is taken as the triplet in every method. In r²SCAN-D4, TiCp⁻ slid away from the electronic state that it started in.", "ωB97M-V": 2.72, "PBE0-D3(BJ)": 2.7, "r²SCAN-D4": 2.69, "B2GP-PLYP-D3(BJ)": 2.67, "CCSD(T)": 2.61}, {"member": "e⁻ + TiH2 → TiH⁻ + H (X = H)", "ωB97M-V": 2.07, "PBE0-D3(BJ)": 1.98, "r²SCAN-D4": 2.05, "B2GP-PLYP-D3(BJ)": 2.02, "CCSD(T)": 1.96}, {"member": "e⁻ + TiHF → TiF⁻ + H (X = F)", "ωB97M-V": 1.89, "PBE0-D3(BJ)": 1.86, "r²SCAN-D4": 2.02, "B2GP-PLYP-D3(BJ)": 1.84, "CCSD(T)": 1.81}, {"member": "e⁻ + TiHCl → TiCl⁻ + H (X = Cl)", "ωB97M-V": 1.68, "PBE0-D3(BJ)": 1.67, "r²SCAN-D4": 1.8, "B2GP-PLYP-D3(BJ)": 1.61, "CCSD(T)": 1.6}], "agreement": {"margin": 0.05, "all methods": {"on_each_member's_sign": {"agree": 4, "disagree": 0}, "on_each_pair's_order": {"agree": 5, "disagree": 0, "too_close_to_tell": 1}}, "PBE0-D3(BJ) against ωB97M-V": {"on_each_member's_sign": {"agree": 4, "disagree": 0}, "on_each_pair's_order": {"agree": 6, "disagree": 0}, "mean_difference": -0.0375, "mean_absolute_difference_as_percent_of_the_mean_size": 1.8, "mean_absolute_difference_in_changes_between_members_as_percent_of_their_mean_size": 7.6}, "r²SCAN-D4 against ωB97M-V": {"on_each_member's_sign": {"agree": 4, "disagree": 0}, "on_each_pair's_order": {"agree": 5, "disagree": 0, "too_close_to_tell": 1}, "mean_difference": 0.05, "mean_absolute_difference_as_percent_of_the_mean_size": 3.6, "mean_absolute_difference_in_changes_between_members_as_percent_of_their_mean_size": 18.8}, "B2GP-PLYP-D3(BJ) against ωB97M-V": {"on_each_member's_sign": {"agree": 4, "disagree": 0}, "on_each_pair's_order": {"agree": 6, "disagree": 0}, "mean_difference": -0.055, "mean_absolute_difference_as_percent_of_the_mean_size": 2.6, "mean_absolute_difference_in_changes_between_members_as_percent_of_their_mean_size": 1.8}, "CCSD(T) against ωB97M-V": {"on_each_member's_sign": {"agree": 4, "disagree": 0}, "on_each_pair's_order": {"agree": 6, "disagree": 0}, "mean_difference": -0.095, "mean_absolute_difference_as_percent_of_the_mean_size": 4.5, "mean_absolute_difference_in_changes_between_members_as_percent_of_their_mean_size": 3.6}}}]}